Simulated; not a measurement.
{"formula": "HfCoIn", "space_group": "Cmcm", "property": "orbital make-up of the electronic states", "method": {"name": "r²SCAN, with Löwdin's projections of the states", "program": "our DFT code", "known_error": "In our tests on 61 crystals, our DFT code and VASP agreed within 0.05 eV on a centre and 1 point on a share nine times in ten, but another choice of orbitals often changes a share by 10 to 60% of itself, and typically moves a centre by 0.1 eV, or by 0.3 for an early metal's d and 0.7 for a metal's p."}, "notes": ["Our DFT code projects the states on free atoms' orbitals, made orthogonal by Löwdin's method, and our own script averages over energy, so counts and shares are approximate.", "A shell's centre is the mean energy of the middle 80% of its filled states, over all its element's atoms, and its marks are the means around their 10% and 90% points. Its count includes its share of the bonds, so a formally empty shell has one too.", "Energies are from the Fermi level, and states are counted down to −12 eV, or −17 for Hf 5d, In 5s and In 5p. A shell may have gaps between its marks, so its centre is a mean and needn't be a level. Weight in a distant band can pull a mark far out, and the centre too.", "Densities of states are of both spins, and are converged to about 5%, except beside narrow peaks and in dips. Those at the Fermi level are averaged over about 0.1 eV, so beside a steep edge they take in its tail.", "The rest of the states lies in shells that aren't named, such as most elements' outer s, or in no orbital, as between the atoms. Most metals' empty p shells aren't projected on, so their neighbours' counts and shares take in part of that weight.", "These states are calculated without spin–orbit coupling, which would split Hf 5d and In 5p.", "The remaining notes are on the crystal's structure and ground state.", "r²SCAN puts the magnetic metals Cr, Fe and Co too low in energy beside many of their compounds, so one that has been made can seem unstable, most of all where that element is among its competing phases.", "r²SCAN can give a metal moments that are too large, or that the real one lacks, and can choose the wrong order."], "caution": "The crystal's structure or ground state is in some doubt; see the notes after the results.", "values": {"filled_shells": {"Hf 5d": {"electrons_per_atom": 3.1, "centre_eV": -2.36, "lower_mark_eV": -4.6, "upper_mark_eV": -0.6}, "Co 3d": {"electrons_per_atom": 7.9, "centre_eV": -1.94, "lower_mark_eV": -3.3, "upper_mark_eV": -0.7}, "In 5s": {"electrons_per_atom": 1.1, "centre_eV": -5.65, "lower_mark_eV": -9.1, "upper_mark_eV": -1.6}, "In 5p": {"electrons_per_atom": 2.2, "centre_eV": -3.36, "lower_mark_eV": -7.6, "upper_mark_eV": -0.6}}, "states_at_the_fermi_level_per_eV_per_atom": 0.38, "mean_states_per_eV_per_atom_in_ranges_from_the_fermi_level": {"−1.5 to 0 eV": 1.06, "−0.3 to 0 eV": 0.5, "0 to 0.3 eV": 0.33, "0 to 1.5 eV": 0.55}, "shares_at_the_fermi_level_percent": {"Hf 5d": 29, "Co 3d": 28, "In 5p": 25, "In 5s": 5, "the rest": 13}, "states_at_the_fermi_level_per_eV_per_atom_of_its_element": {"Hf 5d": 0.33, "Co 3d": 0.32, "In 5s": 0.057, "In 5p": 0.28}}, "structure": {"cell": {"a": 3.218, "b": 16.511, "c": 4.127}, "sites": [["Hf", "4c", 0, 0.0787, 0.25], ["Co", "4c", 0, 0.4512, 0.25], ["In", "4c", 0, 0.2971, 0.25]], "relaxed_in": "r²SCAN", "starting_structure": "a calculated one from the Alexandria database"}, "ground_state": {"method": "r²SCAN", "program": "our DFT code", "energy_above_hull_meV_per_atom": 69, "magnetic_order": "antiferromagnetic"}, "notes_on_the_results": {"notes": ["Within 1.5 eV of the Fermi level the density of states, per eV and atom and averaged over about 0.1 eV, is highest (1.68) at −1.45 eV. Within 1.5 eV of the Fermi level it is lowest (0.33) at +0.15 eV.", "The remaining notes are on the crystal's structure and ground state.", "Learned potentials relaxed some other structures of this formula and put them higher, and DFT didn't calculate them, so one may still be lower."]}, "run_times": {"this_property": ["Our DFT code, r²SCAN single point with density of states (6 atoms, 1,089 k-points, 7,056-point k-mesh for the density of states, spin-polarised): 2.8 min on 16 vCPUs (AMD EPYC)."]}}